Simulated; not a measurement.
{"formula": "Ba2S3", "space_group": "I4_1md", "property": "electric field gradients and quadrupole couplings", "method": {"name": "r²SCAN+rVV10", "program": "dft", "known_error": "In our tests on 74 crystals, 83 quadrupole couplings of various elements lay typically 10% from the measured ones, and within 25% four times in five, though small ones can be far off."}, "notes": ["The gradients are for atoms at rest. Vzz is the tensor's principal value of largest size. A coupling is the size of eQVzz/h, for the isotope's tabulated quadrupole moment Q (Stone, IAEA, INDC(NDS)-0833, 2021). A site's number counts its element's sites in the structure's order.", "The remaining notes are on the crystal's structure and ground state.", "The gap in r²SCAN+rVV10 is typically 20 to 30% too narrow, by our tests."], "structure": {"cell": {"a": 5.949, "c": 16.091}, "sites": [["Ba", "4a", 0, 0, 0], ["Ba", "4a", 0, 0, 0.4003], ["S", "4a", 0, 0, 0.1978], ["S", "8b", 0, 0.3226, 0.8376]], "relaxed_in": "r²SCAN+rVV10", "starting_structure": "a calculated one from the Materials Project"}, "values": {"sites": {"Ba1": {"Vzz_1e21_V_per_m2": 10.4, "asymmetry": 0.47, "isotope": "137Ba", "quadrupole_coupling_size_MHz": 59.4, "highest_NQR_line_MHz": 30.8}, "Ba2": {"Vzz_1e21_V_per_m2": -6.17, "asymmetry": 0.3, "isotope": "137Ba", "quadrupole_coupling_size_MHz": 35.2, "highest_NQR_line_MHz": 17.9}, "S1": {"Vzz_1e21_V_per_m2": 1.45, "asymmetry": 0.45, "Vzz_axis": "along c (towards a neighbouring Ba)", "isotope": "33S", "quadrupole_coupling_size_MHz": 2.44, "highest_NQR_line_MHz": 1.26}, "S2": {"Vzz_1e21_V_per_m2": 27.2, "asymmetry": 0.02, "Vzz_axis": "at right angles to c (towards a neighbouring S)", "isotope": "33S", "quadrupole_coupling_size_MHz": 45.6, "highest_NQR_line_MHz": 22.8}}}, "ground_state": {"method": "r²SCAN+rVV10", "program": "dft", "energy_above_hull_meV_per_atom": 40, "magnetic_order": "none"}, "notes_on_the_results": {"notes": ["By Löwdin's projections, S1's p orbital along the axis of Vzz holds 1.59 electrons, and the two across it 1.61 each on average; S2's p orbital along the axis of Vzz holds 1.04 electrons, and the two across it 1.72 each on average. These counts move charge from anions to cations, so they compare only between sites with like neighbours, and to about 0.03 electron. They can explain a change of tens of percent in a gradient, but no smaller one."]}, "run_times": {"this_property": ["r²SCAN+rVV10 single point with electric field gradients (10 atoms, 147 k-points): 15 s on 4 vCPUs (AMD EPYC).", "r²SCAN+rVV10 single point (10 atoms, 147 k-points): 18 s on 4 vCPUs (AMD EPYC).", "Together these used 2.2 vCPU-minutes."]}}